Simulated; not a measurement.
{"title": "Ga(C₂H₅)₃(g) → Ga(C₂H₅)₂* + C₂H₅*, at two bonded surface atoms (bare In and bare Sb) on InSb(110)", "sort": "dissociative adsorption", "process": "epitaxy on InSb from the vapour, or its doping, pretreatment or contamination", "equation": "Ga(C₂H₅)₃(g) → Ga(C₂H₅)₂* + C₂H₅*", "surface": "InSb(110): unreconstructed, and the face of cleavage rather than the usual one of growth. It is clean. The site is two bonded surface atoms (In and Sb), which are bare. In the equation, * marks a group on the surface.", "molecules": ["triethylgallium"], "series": [{"series": "dissociative adsorption, as the crystal changes (reaction: Ga(C₂H₅)₃(g) → Ga(C₂H₅)₂* + C₂H₅*; face: (110); cover of the other sites: none; site: two bonded surface atoms)", "what_changes": "the crystal", "here": "InSb, at two bonded surface atoms (bare In and bare Sb)"}, {"series": "dissociative adsorption, as the reaction changes (crystal: InSb; face: (110); cover of the other sites: none; at two bonded surface atoms (bare In and bare Sb))", "what_changes": "the reaction", "here": "Ga(C₂H₅)₃(g) → Ga(C₂H₅)₂* + C₂H₅*"}], "method": {"slab": "The slab has 5 atomic layers, and was built at the bulk's r²SCAN+rVV10 lattice constants. Its lowest layer is held, as is the underside's ending of H. The top's reconstruction and cover were chosen, and weren't tested against others. For this record DFT relaxed all but the 24 held atoms of the slab's 72 (In₃₀Sb₃₀H₁₂), in a periodic cell of 13.83 by 13.04 Å at 90° (1.80 nm²) that is 30 Å high.", "dft": "Plane-wave PAW DFT in our DFT code, with a cutoff of 510 eV (around which the plane waves fade out), a 2×2 mesh of k-points shifted from Γ by 0.5 and 0.5 of a step, Gaussian smearing of 0.02 eV and a dipole correction. Each gas is one molecule in a box, at the same cutoff. Structures were converged on r²SCAN+rVV10's own forces, to 0.03 eV/Å unless a doubt says otherwise, by our optimiser, in which a learned potential only chooses the next point. Each energy is then a single point with a search for lower electronic states, magnetic ones included. The values in HSE06-D3(BJ), rev-vdW-DF2, RPBE and ωB97M-V are such single points on r²SCAN+rVV10's structures, and not those methods' own minima or saddles. RPBE has no dispersion term, so can put a state that dispersion binds, as it does a large adsorbed molecule, far too high.", "search": "Paths were searched with the potential PET-MAD (PET-MAD-S 1.6, learned from r²SCAN without spin), with D3(BJ) added. From 2 choices of reacting atoms it relaxed 110 poses with the bonds half made, tried to climb from 16 of them to saddles, and drove the bonds from 10 other starts, and found 13 paths, repeats included. The choices were of these sorts: Ga(C₂H₅)₂ goes to the In atom and C₂H₅ to the Sb atom; Ga(C₂H₅)₂ goes to the Sb atom and C₂H₅ to the In atom. 5 of the lowest paths were then tried in DFT. The record gives one that runs downhill from the gas if there is one, and otherwise the lowest, preferring those without side reactions. Each saddle has a negative curvature in DFT, and was followed down on both sides. A lower path, or another reaction altogether, may exist. Any barrier between the gas and the path's start wasn't searched for in DFT. For the adsorbed gas, DFT also began from a like step's form, with this step's elements put in and relaxed on a learned potential.", "zero_point_terms": "They are harmonic, from the vibrations of 20 atoms at and around the reacting bonds, with all the others held. Each is for r²SCAN+rVV10's own states, and needn't suit a method whose value is between others. None is given for a value whose free molecule isn't wholly among those atoms.", "warnings": "The optimiser's points go through the program's interface for dynamics, which can warn of a trajectory's energy whenever the search jumps to an unrelated structure. A real change of electronic state at a given structure shows against its single point, and is then listed as a doubt."}, "known_errors": ["This sort of step missed our check against measurements. Against 3 measured activation energies of hydrides' and HCl's sticking on Si(001) and Ge(001), with zero-point terms added and the lowest of our mechanisms for each, r²SCAN+rVV10 was off by 0.33 eV on average (98% of their mean size), and too low in each. On the same structures the error was 0.26 eV (77%) in HSE06-D3(BJ), 0.21 eV (62%) in rev-vdW-DF2, 0.19 eV (57%) in RPBE. An apparent activation energy of sticking is only a rough measure of the saddle's energy from the gas.", "In 94 random steps of this kind, a second search with two to four times the tries found a path more than 0.1 eV lower, or one with no barrier, in 6, where barriers averaged 1.0 eV. Six slower ones hadn't ended, and neither search can find a mechanism that wasn't among its routes.", "On our structures, mostly of non-metals, VASP's single points repeated 133 of r²SCAN+rVV10's barriers to 0.008 eV on average (1% of their mean size), and 159 reaction energies to 0.012 eV (1%). A finer k-mesh moved such values by under 0.01 eV on average (under 1%), and by 0.17 eV at most.", "Energies are electronic ones, extrapolated to no smearing, with no zero-point, thermal or entropy terms and no spin–orbit coupling. They hold for this slab and coverage, and the slab's size wasn't varied for this case."], "doubts": ["Some of these results are doubtful; see the notes after them."], "reacting_bonds": {"site_and_mechanism": "Ga(C₂H₅)₂ goes to the Sb atom and C₂H₅ to the In atom", "bonds_to_form": ["Ga73–Sb4", "C74–In8"], "bonds_to_break": ["Ga73–C74"]}, "outcome": "One saddle was found on the path.", "values": [{"quantity": "barrier", "definition": "The energy of the saddle less that of the adsorbed complex. The path itself starts 0.44 eV above the latter, and no barrier between those two was calculated.", "eV": {"r²SCAN+rVV10": 0.53, "HSE06-D3(BJ)": 0.57, "rev-vdW-DF2": 0.55, "RPBE": 0.6, "ωB97M-V": 0.54}, "agreement": "The slab's 4 methods with dispersion span 0.04 eV, or 8% of r²SCAN+rVV10's value.", "zero_point_term_to_add_eV": {"r²SCAN+rVV10": 0.01}}, {"quantity": "saddle's energy from the gas", "definition": "The energy of the saddle less that of the reactants apart. It's negative where the saddle lies below the gas's level.", "eV": {"r²SCAN+rVV10": -0.66, "HSE06-D3(BJ)": -0.82, "rev-vdW-DF2": -0.41, "RPBE": 0.77, "ωB97M-V": -0.67}, "agreement": "The slab's 4 methods with dispersion agree on the sign, and span 0.41 eV, or 62% of r²SCAN+rVV10's value. RPBE, without dispersion, has the opposite sign to r²SCAN+rVV10."}, {"quantity": "reverse barrier", "definition": "The energy of the saddle less that of the path's end.", "eV": {"r²SCAN+rVV10": 0.37, "HSE06-D3(BJ)": 0.51, "rev-vdW-DF2": 0.45, "RPBE": 0.7, "ωB97M-V": 0.46}, "agreement": "The slab's 4 methods with dispersion span 0.14 eV, or 38% of r²SCAN+rVV10's value.", "zero_point_term_to_add_eV": {"r²SCAN+rVV10": 0.01}}, {"quantity": "largest rise", "definition": "Each method's own largest rise from one state to a later one, between the reactants and the products, among the states that it calculated. In r²SCAN+rVV10 it's from the adsorbed complex to the saddle.", "eV": {"r²SCAN+rVV10": 0.53, "HSE06-D3(BJ)": 0.57, "rev-vdW-DF2": 0.55, "RPBE": 0.77, "ωB97M-V": 0.54}, "agreement": "The slab's 4 methods with dispersion span 0.04 eV, or 8% of r²SCAN+rVV10's value.", "zero_point_term_to_add_eV": {"r²SCAN+rVV10": 0.01}}, {"quantity": "adsorption energy", "definition": "The energy of the adsorbed complex less that of the reactants apart. It's negative where the gas binds, before it reacts. Only places near the reacting sites were searched.", "eV": {"r²SCAN+rVV10": -1.19, "HSE06-D3(BJ)": -1.39, "rev-vdW-DF2": -0.97, "RPBE": 0.17, "ωB97M-V": -1.21}, "agreement": "The slab's 4 methods with dispersion agree on the sign, and span 0.42 eV, or 35% of r²SCAN+rVV10's value. RPBE, without dispersion, has the opposite sign to r²SCAN+rVV10."}, {"quantity": "reaction energy", "definition": "The energy of the path's end less that of the reactants apart. It's negative where the step releases energy. The product is the minimum in which this path ends, and may not be the lowest.", "eV": {"r²SCAN+rVV10": -1.03, "HSE06-D3(BJ)": -1.32, "rev-vdW-DF2": -0.86, "RPBE": 0.07, "ωB97M-V": -1.13}, "agreement": "The slab's 4 methods with dispersion agree on the sign, and span 0.46 eV, or 45% of r²SCAN+rVV10's value. RPBE, without dispersion, has the opposite sign to r²SCAN+rVV10."}, {"quantity": "reaction energy to the lowest product found", "definition": "The same equation's energy, to the lowest product of a separate search over sites and conformers, which a learned potential proposed and DFT relaxed. No path to that product was calculated. This case's series take this value. Its route or site, before it relaxed: Ga(C₂H₅)₂ goes to the Sb atom and C₂H₅ to the In atom. In it Sb4 is bonded to Ga73, In7, In16 and In8; In8 is bonded to C74, Sb5, Sb20 and Sb4; Ga73 is bonded to C88, C81, Sb4 and Sb6; C74 is bonded to H80, H79, C75 and In8. It's the lower of the two in r²SCAN+rVV10, but in RPBE the product of the plain reaction energy lies lower.", "eV": {"r²SCAN+rVV10": -1.15, "HSE06-D3(BJ)": -1.4, "rev-vdW-DF2": -0.95, "RPBE": 0.16, "ωB97M-V": -1.16}, "agreement": "The slab's 4 methods with dispersion agree on the sign, and span 0.45 eV, or 39% of r²SCAN+rVV10's value. RPBE, without dispersion, has the opposite sign to r²SCAN+rVV10."}], "rate_constants": {"about": "log₁₀ of rates in s⁻¹ over one saddle at one site, by harmonic transition-state theory. Each takes its method's energies, and r²SCAN+rVV10's quantum vibrations of the atoms that the zero-point terms cover, with those under 50 cm⁻¹ raised to that. The spread is that of the methods with dispersion. It isn't the whole error, since tunnelling, other paths, anharmonic motion and the other atoms' entropy are left out. None is given where a barrier is too low for the theory, or from a molecule that the method binds by under 3kT. They haven't been checked against measurements, and aren't rates of growth or etching.", "tables": [{"of": "From the adsorbed complex over the saddle. The molecule can desorb instead, so this doesn't rank gases by how readily they react.", "rates": [{"celsius": 300, "log10_per_second": {"r²SCAN+rVV10": 7.3, "HSE06-D3(BJ)": 6.9, "rev-vdW-DF2": 7.1, "RPBE": null, "ωB97M-V": 7.2}, "spread_in_decades": 0.4}, {"celsius": 400, "log10_per_second": {"r²SCAN+rVV10": 8.0, "HSE06-D3(BJ)": 7.7, "rev-vdW-DF2": 7.8, "RPBE": null, "ωB97M-V": 8.0}, "spread_in_decades": 0.3}, {"celsius": 500, "log10_per_second": {"r²SCAN+rVV10": 8.5, "HSE06-D3(BJ)": 8.3, "rev-vdW-DF2": 8.4, "RPBE": null, "ωB97M-V": 8.5}, "spread_in_decades": 0.2}]}, {"of": "Backwards from the path's end over the saddle.", "rates": [{"celsius": 300, "log10_per_second": {"r²SCAN+rVV10": 8.4, "HSE06-D3(BJ)": 7.2, "rev-vdW-DF2": 7.8, "RPBE": 5.5, "ωB97M-V": 7.7}, "spread_in_decades": 1.2}, {"celsius": 400, "log10_per_second": {"r²SCAN+rVV10": 8.9, "HSE06-D3(BJ)": 7.9, "rev-vdW-DF2": 8.4, "RPBE": 6.4, "ωB97M-V": 8.3}, "spread_in_decades": 1.0}, {"celsius": 500, "log10_per_second": {"r²SCAN+rVV10": 9.3, "HSE06-D3(BJ)": 8.4, "rev-vdW-DF2": 8.8, "RPBE": 7.1, "ωB97M-V": 8.7}, "spread_in_decades": 0.9}]}]}, "states": {"about": "All of these are r²SCAN+rVV10's, unless a key names another method. An atom's number is its place in the cell, and a bonded neighbour is any atom within about 1.3 times the sum of the covalent radii, which at a saddle can be a mere contact. Energies count from the surface before the step, with any arriving gas far away. An imaginary wavenumber is from DFT's curvature along a direction that the optimiser's model gave, so its size is a lower limit. A slab's gap and edges are those of the whole thin slab at its k-points, surface states and underside included, so they aren't the material's own. Those points omit Γ, so they can overstate even the slab's gap, and serve only to compare states. Where a molecule has no bound empty level, its LUMO is a state of its box. The dipole is the whole cell's, and is positive where its positive end is on top.", "in_order": [{"state": "the surface before the step", "is": "a minimum", "bonded_neighbours_Å": {"Sb4": "In7 2.81, In8 2.81, In16 2.84", "In8": "Sb20 2.80, Sb5 2.81, Sb4 2.81"}, "bader_charges_e": {"Sb4": -0.42, "In8": 0.47}, "gap_eV": {"r²SCAN+rVV10": 1.45, "HSE06-D3(BJ)": 1.76}, "band_edges_from_the_vacuum_eV": {"r²SCAN+rVV10": {"highest_filled": -5.04, "lowest_empty": -3.59}, "HSE06-D3(BJ)": {"highest_filled": -5.16, "lowest_empty": -3.4}}, "dipole_e_Å": 0.25}, {"state": "the arriving gas", "is": "a molecule of GaC₆H₁₅", "lengths_Å": {"Ga73–C74": 1.97}, "bonded_neighbours_Å": {"Ga73": "C81 1.97, C74 1.97, C88 1.97", "C74": "H79 1.09, H80 1.10, C75 1.53, Ga73 1.97"}, "bader_charges_e": {"Ga73": 1.27, "C74": -0.36}, "homo_lumo_gap_eV": {"r²SCAN+rVV10": 4.66, "HSE06-D3(BJ)": 5.38}}, {"state": "the adsorbed complex", "is": "a minimum off the path, the lowest that was found with the gas whole, which may lie at another site", "energy_eV": -1.19, "lengths_Å": {"Ga73–C74": 2.03, "Ga73–Sb4": 2.84, "H80–In2": 2.43}, "bonded_neighbours_Å": {"In2": "Sb14 2.81, Sb10 2.82, Sb11 2.84", "Sb4": "In8 2.81, In7 2.82, In16 2.84, Ga73 2.84", "Ga73": "C81 1.98, C88 1.99, C74 2.03, Sb4 2.84", "C74": "H79 1.10, H80 1.10, C75 1.53, Ga73 2.03", "H80": "C74 1.10"}, "bader_charges_e": {"In2": 0.57, "Sb4": -0.51, "Ga73": 1.18, "C74": -0.38, "H80": -0.06, "sum over the atoms from the gas": -0.19}, "gap_eV": {"r²SCAN+rVV10": 1.5, "HSE06-D3(BJ)": 1.82}, "dipole_e_Å": 0.23}, {"state": "the path's start", "is": "a minimum", "energy_eV": -0.74, "lengths_Å": {"Ga73–Sb4": 2.98, "C74–In8": 2.72, "Ga73–C74": 2.11}, "bonded_neighbours_Å": {"Sb4": "In7 2.81, In16 2.86, In8 2.89, Ga73 2.98", "In8": "C74 2.72, Sb20 2.81, Sb5 2.83, Sb4 2.89, Ga73 2.95", "Ga73": "C81 1.98, C88 1.99, C74 2.11, In8 2.95, Sb4 2.98", "C74": "H79 1.09, H80 1.10, C75 1.53, Ga73 2.11, In8 2.72"}, "bader_charges_e": {"Sb4": -0.5, "In8": 0.57, "Ga73": 1.13, "C74": -0.44, "sum over the atoms from the gas": -0.12}, "gap_eV": {"r²SCAN+rVV10": 1.48, "HSE06-D3(BJ)": 1.8}, "dipole_e_Å": 0.44, "other_bonds_since_the_reactants": "In8–Ga73 formed"}, {"state": "the saddle", "is": "a saddle", "energy_eV": -0.66, "lengths_Å": {"Ga73–Sb4": 2.7, "C74–In8": 2.31, "Ga73–C74": 2.66}, "angles_deg": {"C74–Ga73–Sb4": 109, "Ga73–C74–In8": 73}, "imaginary_wavenumber_per_cm": 39, "bonded_neighbours_Å": {"Sb4": "Ga73 2.70, In7 2.81, In16 2.87, In8 2.95", "In8": "C74 2.31, Sb20 2.82, Sb5 2.85, Sb4 2.95, Ga73 2.96", "Ga73": "C81 1.97, C88 1.98, Sb4 2.70, In8 2.96", "C74": "H80 1.10, H79 1.10, C75 1.52, In8 2.31"}, "bader_charges_e": {"Sb4": -0.62, "In8": 0.63, "Ga73": 1.07, "C74": -0.36, "sum over the atoms from the gas": -0.06}, "gap_eV": {"r²SCAN+rVV10": 1.48, "HSE06-D3(BJ)": 1.79}, "dipole_e_Å": 0.63}, {"state": "the path's end", "is": "a minimum", "energy_eV": -1.03, "lengths_Å": {"Ga73–Sb4": 2.6, "C74–In8": 2.2, "Ga73–C74": 4.77}, "bonded_neighbours_Å": {"Sb4": "Ga73 2.60, In7 2.82, In16 2.83, In8 2.94", "In8": "C74 2.20, Sb20 2.83, Sb5 2.84, Sb4 2.94", "Ga73": "C88 1.97, C81 1.97, Sb4 2.60", "C74": "H79 1.09, H80 1.09, C75 1.52, In8 2.20"}, "bader_charges_e": {"Sb4": -0.58, "In8": 0.73, "Ga73": 1.0, "C74": -0.3, "sum over the atoms from the gas": -0.13}, "gap_eV": {"r²SCAN+rVV10": 1.47, "HSE06-D3(BJ)": 1.79}, "dipole_e_Å": 0.58}]}, "structures": {"about": "Positions in Å of the reacting groups and the atoms that hold them, with the vacuum along +z. The slab is periodic in its plane, so two bonded atoms may be printed a cell apart. The minima and saddles are r²SCAN+rVV10's.", "the path's start": "Sb4 2.25 4.51 16.92; Sb5 6.88 4.49 16.91; In7 -0.04 5.93 16.10; In8 4.60 6.07 16.32; In16 2.35 3.20 14.38; Sb20 4.59 8.03 14.31; Ga73 3.34 6.36 18.98; C74 4.69 7.85 18.38; C75 6.17 7.71 18.75; H76 6.53 8.59 19.28; H77 6.35 6.83 19.38; H78 6.80 7.60 17.86; H79 4.55 8.48 17.49; H80 4.19 8.45 19.15; C81 4.22 5.04 20.15; C82 4.47 5.66 21.53; H83 4.94 4.95 22.22; H84 5.13 6.54 21.47; H85 3.54 5.99 22.00; H86 3.57 4.17 20.24; H87 5.15 4.69 19.71; C88 1.67 7.25 19.62; C89 0.56 7.68 18.68; H90 -0.15 8.37 19.14; H91 0.94 8.18 17.78; H92 -0.04 6.81 18.38; H93 1.26 6.61 20.41; H94 2.07 8.14 20.12", "the saddle": "Sb4 2.24 4.57 16.77; Sb5 6.86 4.49 16.91; In7 -0.09 5.97 16.07; In8 4.65 6.26 16.57; In16 2.38 3.10 14.31; Sb20 4.60 8.00 14.35; Ga73 3.02 5.86 19.01; C74 4.81 7.71 18.35; C75 6.25 7.67 18.84; H76 6.46 8.47 19.56; H77 6.49 6.72 19.33; H78 6.96 7.79 18.01; H79 4.60 8.64 17.80; H80 4.15 7.78 19.22; C81 4.26 4.85 20.15; C82 4.53 5.58 21.46; H83 5.21 5.01 22.10; H84 4.98 6.56 21.30; H85 3.61 5.74 22.03; H86 3.80 3.87 20.33; H87 5.18 4.66 19.60; C88 1.61 7.09 19.67; C89 0.56 7.63 18.72; H90 -0.05 8.42 19.18; H91 1.01 8.07 17.82; H92 -0.14 6.84 18.43; H93 1.13 6.55 20.50; H94 2.16 7.92 20.13", "the path's end": "Sb4 2.40 4.90 16.48; Sb5 6.90 4.52 16.97; In7 -0.17 6.01 16.12; In8 4.86 6.49 16.72; In16 2.35 3.13 14.28; Sb20 4.64 8.01 14.35; Ga73 2.65 3.41 18.59; C74 4.70 7.71 18.55; C75 5.98 7.68 19.37; H76 5.90 8.29 20.27; H77 6.23 6.66 19.69; H78 6.83 8.06 18.81; H79 4.46 8.73 18.22; H80 3.84 7.34 19.12; C81 3.74 1.77 18.42; C82 4.20 1.16 19.74; H83 4.77 0.23 19.59; H84 4.85 1.84 20.29; H85 3.36 0.92 20.39; H86 3.10 1.07 17.86; H87 4.58 2.01 17.76; C88 1.88 4.07 20.28; C89 0.94 5.26 20.14; H90 0.58 5.61 21.12; H91 1.43 6.11 19.66; H92 0.06 5.01 19.54; H93 1.38 3.22 20.76; H94 2.73 4.31 20.92"}, "notes_on_the_results": {"doubts": ["The path's start lies 0.44 eV above the adsorbed complex. No path up to it was converged, so a higher saddle may lie there. Or a much easier way may start from that complex."]}, "run_times": ["relaxations with the learned potential PET-MAD and D3(BJ) (72 atoms): 26 s on 8 vCPUs (AMD EPYC).", "search for the step's paths with the learned potential PET-MAD and D3(BJ) (94 atoms): 2,468 s on 16 vCPUs (AMD EPYC).", "r²SCAN+rVV10 relaxation in our DFT code, with the learned potential PET-MAD choosing the steps, 8 runs (72 to 94 atoms): 70 to 656 s each on 16 vCPUs (AMD EPYC, AMD EPYC 9755, Intel Xeon).", "r²SCAN+rVV10 single point in our DFT code, with a search for lower electronic states, 11 runs (72 to 94 atoms): 160 to 1,001 s each on 16 vCPUs (AMD EPYC, AMD EPYC 9755, Intel Xeon).", "r²SCAN+rVV10 relaxation of a molecule in our DFT code, with the learned potential PET-MAD choosing the steps (22 atoms): 70 s on 8 vCPUs (AMD EPYC).", "r²SCAN+rVV10 single point of a molecule in our DFT code, with a search for lower electronic states (22 atoms): 33 s on 8 vCPUs (AMD EPYC).", "r²SCAN+rVV10 search for saddles and their ends in our DFT code, with the learned potential PET-MAD choosing the steps (94 atoms): 2,828 s on 16 vCPUs (AMD EPYC).", "search for the lowest product with the learned potential PET-MAD and D3(BJ) (94 atoms): 482 s on 16 vCPUs (AMD EPYC).", "rev-vdW-DF2 single point in our DFT code, with a search for lower electronic states, 2 runs (72 to 94 atoms): 123 to 136 s each on 16 vCPUs (AMD EPYC).", "RPBE single point in our DFT code, with a search for lower electronic states, 2 runs (72 to 94 atoms): 87 to 703 s each on 16 vCPUs (AMD EPYC, Intel Xeon).", "HSE06-D3(BJ) single point in our DFT code, with a search for lower electronic states, 2 runs (72 to 94 atoms): 34 to 42 s each on one H100.", "ωB97M-V single point in our DFT code, with a search for lower electronic states, 2 runs (72 to 94 atoms): 106 to 120 s each on one H100.", "rev-vdW-DF2 single point of a molecule in our DFT code, with a search for lower electronic states (22 atoms): 21 s on 8 vCPUs (AMD EPYC).", "RPBE single point of a molecule in our DFT code, with a search for lower electronic states (22 atoms): 14 s on 8 vCPUs (AMD EPYC).", "HSE06-D3(BJ) single point of a molecule in our DFT code, with a search for lower electronic states (22 atoms): 16 s on one H200.", "ωB97M-V single point of a molecule in our DFT code, with a search for lower electronic states (22 atoms): 17 s on one H200.", "rev-vdW-DF2 single points on 4 structures in our DFT code, with a search for lower electronic states (94 atoms): 1,098 s on 16 vCPUs (AMD EPYC 9755).", "RPBE single points on 4 structures in our DFT code, with a search for lower electronic states (94 atoms): 1,221 s on 16 vCPUs (Intel Xeon Platinum 8488C).", "HSE06-D3(BJ) single points on 4 structures in our DFT code, with a search for lower electronic states (94 atoms): 125 s on one H100.", "ωB97M-V single points on 4 structures in our DFT code, with a search for lower electronic states (94 atoms): 438 s on one H100.", "r²SCAN+rVV10 force constants by finite differences in our DFT code, 5 runs (72 to 94 atoms): 826 to 7,562 s each on 16 vCPUs (AMD EPYC, AMD EPYC 9755, Intel Xeon).", "r²SCAN+rVV10 force constants by finite differences in our DFT code (22 atoms): 732 s on 8 vCPUs (AMD EPYC).", "search for paths from the adsorbed complex with the learned potential PET-MAD and D3(BJ) (94 atoms): 2,623 s on 8 vCPUs (AMD EPYC 9755).", "r²SCAN+rVV10 search for a saddle in our DFT code, with the learned potential PET-MAD choosing the steps (94 atoms): 579 s on 16 vCPUs (AMD EPYC 9755)."]}